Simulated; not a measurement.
{"series": "The ions of Cr(O)X4, in the gas", "what_changes": "the ligand X", "about": "These values are gathered from the members' own records, and the series may have further members that aren't given here. A pair of members is compared in the methods that have both. The methods disagree on it if two put it in opposite orders, each by more than any stated margin, and it's otherwise too close to tell if one is within that margin. Signs are counted likewise. A percentage is null where the mean size is within the margin. Agreement between methods doesn't show that they're right.", "quantities": [{"quantity": "the vertical ionisation energy, in eV", "methods_and_checks": ["Single points in PySCF, in a triple-zeta basis with diffuse functions (quadruple zeta for CCSD(T)), on ωB97X-D3(BJ) structures, with a shared spin–orbit shift and, unless the value is vertical, zero-point energy. A member may never have been made. The check that follows covers only the members that are marked as within it. On 24 measured vertical ionisation energies of transition metals' compounds (d⁰ and d¹⁰ halides and oxides, metallocenes and two carbonyls), ωB97M-V is off by a mean of 0.22 eV (2.3%), which passes the limit of 5% that was set beforehand, as do its trends."], "members": [{"member": "CrOF4 (X = F)", "note": "The double hybrid lies 2.49 eV outside the other functionals' range for this value. Either side may be wrong, as where one determinant describes a species badly. In the reference determinant of CCSD(T), CrOF4⁺ at the neutral's structure is a mixture of spins (⟨S²⟩ is 0.93, against 0.75 for a pure doublet), which makes CCSD(T) and B2GP-PLYP-D3(BJ) less sure.", "ωB97M-V": 14.41, "PBE0-D3(BJ)": 14.03, "r²SCAN-D4": 13.58, "B2GP-PLYP-D3(BJ)": 16.9, "CCSD(T)": 14.35}, {"member": "CrOCl4 (X = Cl)", "note": "In ωB97M-V, CrOCl4⁺ at the neutral's structure is a mixture of spins (⟨S²⟩ is 1.74, against 0.75 for a pure doublet), and no energy is corrected for that. In ωB97M-V, CrOCl4 is a mixture of spins (⟨S²⟩ is 1.04, against 0.00 for a pure singlet), and no energy is corrected for that.", "ωB97M-V": 10.85, "PBE0-D3(BJ)": 10.58, "r²SCAN-D4": 10.36, "B2GP-PLYP-D3(BJ)": 11.22, "CCSD(T)": 10.78}], "agreement": {"margin": 0.05, "all methods": {"on_each_member's_sign": {"agree": 2, "disagree": 0}, "on_each_pair's_order": {"agree": 1, "disagree": 0}}, "PBE0-D3(BJ) against ωB97M-V": {"on_each_member's_sign": {"agree": 2, "disagree": 0}, "on_each_pair's_order": {"agree": 1, "disagree": 0}, "mean_difference": -0.325, "mean_absolute_difference_as_percent_of_the_mean_size": 2.6, "mean_absolute_difference_in_changes_between_members_as_percent_of_their_mean_size": 3.1}, "r²SCAN-D4 against ωB97M-V": {"on_each_member's_sign": {"agree": 2, "disagree": 0}, "on_each_pair's_order": {"agree": 1, "disagree": 0}, "mean_difference": -0.66, "mean_absolute_difference_as_percent_of_the_mean_size": 5.2, "mean_absolute_difference_in_changes_between_members_as_percent_of_their_mean_size": 9.6}, "B2GP-PLYP-D3(BJ) against ωB97M-V": {"on_each_member's_sign": {"agree": 2, "disagree": 0}, "on_each_pair's_order": {"agree": 1, "disagree": 0}, "mean_difference": 1.43, "mean_absolute_difference_as_percent_of_the_mean_size": 11.3, "mean_absolute_difference_in_changes_between_members_as_percent_of_their_mean_size": 59.6}, "CCSD(T) against ωB97M-V": {"on_each_member's_sign": {"agree": 2, "disagree": 0}, "on_each_pair's_order": {"agree": 1, "disagree": 0}, "mean_difference": -0.065, "mean_absolute_difference_as_percent_of_the_mean_size": 0.5, "mean_absolute_difference_in_changes_between_members_as_percent_of_their_mean_size": 0.3}}}, {"quantity": "the adiabatic ionisation energy, in eV", "methods_and_checks": ["Single points in PySCF, in a triple-zeta basis with diffuse functions (quadruple zeta for CCSD(T)), on ωB97X-D3(BJ) structures, with a shared spin–orbit shift and, unless the value is vertical, zero-point energy. A member may never have been made. Each ion has the lowest form that any start reached. Other isomers weren't searched for, and may lie lower. The check that follows covers only the members that are marked as within it. On 23 measured adiabatic ionisation energies of transition metals' compounds (small oxides, carbonyls, Cp compounds and three monofluorides), ωB97M-V is off by a mean of 0.22 eV (2.9%), which passes the limit of 5% that was set beforehand, as do its trends."], "members": [{"member": "CrOF4 (X = F)", "note": "CrOF4⁺ has 1 new O–F contact at a bonding distance (1.31 Å). So this value isn't comparable with an intact ion's. ωB97M-V is 1.29 eV from CCSD(T) for this value, so the main value is unsure. CCSD(T) is unsure, since its triples move it by 1.79 eV for this value. Its own record has more doubts.", "ωB97M-V": 12.27, "PBE0-D3(BJ)": 12.37, "r²SCAN-D4": 13.15, "B2GP-PLYP-D3(BJ)": 14.81, "CCSD(T)": 13.56}, {"member": "CrOCl4 (X = Cl)", "note": "CrOCl4⁺ has 1 new Cl–Cl contact at a bonding distance (1.98 Å). So this value isn't comparable with an intact ion's. The double hybrid lies 0.70 eV outside the other functionals' range for this value. Either side may be wrong, as where one determinant describes a species badly. In ωB97M-V, CrOCl4 is a mixture of spins (⟨S²⟩ is 1.04, against 0.00 for a pure singlet), and no energy is corrected for that. Its own record has more doubts.", "ωB97M-V": 9.41, "PBE0-D3(BJ)": 9.52, "r²SCAN-D4": 9.62, "B2GP-PLYP-D3(BJ)": 10.32, "CCSD(T)": 9.49}], "agreement": {"margin": 0.05, "all methods": {"on_each_member's_sign": {"agree": 2, "disagree": 0}, "on_each_pair's_order": {"agree": 1, "disagree": 0}}, "PBE0-D3(BJ) against ωB97M-V": {"on_each_member's_sign": {"agree": 2, "disagree": 0}, "on_each_pair's_order": {"agree": 1, "disagree": 0}, "mean_difference": 0.105, "mean_absolute_difference_as_percent_of_the_mean_size": 1.0, "mean_absolute_difference_in_changes_between_members_as_percent_of_their_mean_size": 0.3}, "r²SCAN-D4 against ωB97M-V": {"on_each_member's_sign": {"agree": 2, "disagree": 0}, "on_each_pair's_order": {"agree": 1, "disagree": 0}, "mean_difference": 0.545, "mean_absolute_difference_as_percent_of_the_mean_size": 5.0, "mean_absolute_difference_in_changes_between_members_as_percent_of_their_mean_size": 23.4}, "B2GP-PLYP-D3(BJ) against ωB97M-V": {"on_each_member's_sign": {"agree": 2, "disagree": 0}, "on_each_pair's_order": {"agree": 1, "disagree": 0}, "mean_difference": 1.73, "mean_absolute_difference_as_percent_of_the_mean_size": 15.9, "mean_absolute_difference_in_changes_between_members_as_percent_of_their_mean_size": 57.0}, "CCSD(T) against ωB97M-V": {"on_each_member's_sign": {"agree": 2, "disagree": 0}, "on_each_pair's_order": {"agree": 1, "disagree": 0}, "mean_difference": 0.685, "mean_absolute_difference_as_percent_of_the_mean_size": 6.3, "mean_absolute_difference_in_changes_between_members_as_percent_of_their_mean_size": 42.3}}}, {"quantity": "the adiabatic electron affinity, in eV", "methods_and_checks": ["Single points in PySCF, in a triple-zeta basis with diffuse functions (quadruple zeta for CCSD(T)), on ωB97X-D3(BJ) structures, with a shared spin–orbit shift and, unless the value is vertical, zero-point energy. A member may never have been made. Each ion has the lowest form that any start reached. Other isomers weren't searched for, and may lie lower. The check that follows covers only the members that are marked as within it. On 36 measured adiabatic electron affinities of transition metals' compounds (mostly oxides and carbonyls, with only two halides), ωB97M-V is off by a mean of 0.20 eV (9.8%), which passes the limit of 12% that was set beforehand, as do its trends."], "members": [{"member": "CrOF4 (X = F)", "note": "ωB97M-V is 0.40 eV from CCSD(T) for this value, so the main value is unsure. CCSD(T) is unsure, since its triples move it by 1.08 eV for this value. Its own record has more doubts.", "ωB97M-V": 5.75, "PBE0-D3(BJ)": 5.49, "r²SCAN-D4": 4.8, "B2GP-PLYP-D3(BJ)": 4.43, "CCSD(T)": 5.36}, {"member": "CrOCl4 (X = Cl)", "note": "In ωB97M-V, CrOCl4 is a mixture of spins (⟨S²⟩ is 1.04, against 0.00 for a pure singlet), and no energy is corrected for that. In the reference determinant of B2GP-PLYP-D3(BJ), CrOCl4⁻ is a mixture of spins (⟨S²⟩ is 1.19, against 0.75 for a pure doublet), which makes B2GP-PLYP-D3(BJ) less sure.", "ωB97M-V": 5.29, "PBE0-D3(BJ)": 5.08, "r²SCAN-D4": 5.01, "B2GP-PLYP-D3(BJ)": 5.18, "CCSD(T)": 5.32}], "agreement": {"margin": 0.05, "all methods": {"on_each_member's_sign": {"agree": 2, "disagree": 0}, "on_each_pair's_order": {"agree": 0, "disagree": 1}}, "PBE0-D3(BJ) against ωB97M-V": {"on_each_member's_sign": {"agree": 2, "disagree": 0}, "on_each_pair's_order": {"agree": 1, "disagree": 0}, "mean_difference": -0.235, "mean_absolute_difference_as_percent_of_the_mean_size": 4.3, "mean_absolute_difference_in_changes_between_members_as_percent_of_their_mean_size": 10.9}, "r²SCAN-D4 against ωB97M-V": {"on_each_member's_sign": {"agree": 2, "disagree": 0}, "on_each_pair's_order": {"agree": 0, "disagree": 1}, "mean_difference": -0.615, "mean_absolute_difference_as_percent_of_the_mean_size": 11.1, "mean_absolute_difference_in_changes_between_members_as_percent_of_their_mean_size": 145.7}, "B2GP-PLYP-D3(BJ) against ωB97M-V": {"on_each_member's_sign": {"agree": 2, "disagree": 0}, "on_each_pair's_order": {"agree": 0, "disagree": 1}, "mean_difference": -0.715, "mean_absolute_difference_as_percent_of_the_mean_size": 13.0, "mean_absolute_difference_in_changes_between_members_as_percent_of_their_mean_size": 263.0}, "CCSD(T) against ωB97M-V": {"on_each_member's_sign": {"agree": 2, "disagree": 0}, "on_each_pair's_order": {"agree": 0, "disagree": 0, "too_close_to_tell": 1}, "mean_difference": -0.18, "mean_absolute_difference_as_percent_of_the_mean_size": 3.8, "mean_absolute_difference_in_changes_between_members_as_percent_of_their_mean_size": 91.3}}}, {"quantity": "the peak of the total cross section for ionisation by electrons, in Å²", "methods_and_checks": ["The binary-encounter-Bethe (BEB) model, on PySCF's Hartree–Fock orbitals with its threshold moved to DFT's ionisation energy, or on G₀W₀'s levels from ωB97X-D3(BJ). Both have core potentials beyond Ne. On 1 measured peak cross section of a transition metal's compound, BEB on Hartree–Fock's levels is off by 0.30 Å² (2.0%), but that is too few to judge."], "members": [{"member": "CrOF4 (X = F)", "BEB on Hartree–Fock's levels": 7.39, "BEB on G₀W₀'s levels": 9.34}, {"member": "CrOCl4 (X = Cl)", "note": "In ωB97M-V, CrOCl4 is a mixture of spins (⟨S²⟩ is 1.04, against 0.00 for a pure singlet), and no energy is corrected for that.", "BEB on Hartree–Fock's levels": 15.3, "BEB on G₀W₀'s levels": 18.0}], "agreement": {"BEB on G₀W₀'s levels against BEB on Hartree–Fock's levels": {"on_each_member's_sign": {"agree": 2, "disagree": 0}, "on_each_pair's_order": {"agree": 1, "disagree": 0}, "mean_difference": 2.32, "mean_absolute_difference_as_percent_of_the_mean_size": 20.5, "mean_absolute_difference_in_changes_between_members_as_percent_of_their_mean_size": 9.5}}}, {"quantity": "the mean static electronic polarisability, in Å³", "methods_and_checks": ["ωB97M-V without its VV10 term, in PySCF, with all electrons in x2c-TZVPPall and diffuse functions. The polarisability is the electronic part alone, from the dipole in small static fields. The check that follows covers only the members that are marked as within it. On 16 measured polarisabilities (of hydrides, halides, three metallocenes and OsO4), ωB97M-V is off by a mean of 0.31 Å³ (3.6%), which passes the limit of 6% that was set beforehand, as do its trends."], "members": [{"member": "CrOF4 (X = F)", "ωB97M-V": 6.4}, {"member": "CrOCl4 (X = Cl)", "note": "In ωB97M-V, CrOCl4 is a mixture of spins (⟨S²⟩ is 1.04, against 0.00 for a pure singlet), and no energy is corrected for that.", "ωB97M-V": 15.2}]}]}